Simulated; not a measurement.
{"formula": "MgPd2As", "space_group": "Cmcm", "property": "plasma frequency and Fermi velocity", "method": {"name": "r²SCAN", "program": "The DFT code and BoltzTraP2 26.3.1", "known_error": "In our tests on 28 metals, its plasma frequencies missed the measured ones by 13% in the median and were mostly too high, most of all in the magnets Fe and FeSn, at 1.7 and 2.6 times the measured."}, "notes": ["BoltzTraP2 interpolated the bands from 700 irreducible k-points. The sums over the Fermi surface are at 300 K, without spin–orbit coupling. The plasma frequency is Drude's, unscreened. All electrons are taken to have one mean free path λ, which isn't calculated. Correlations that make electrons heavier are left out."], "values": {"plasma_frequency_eV": 4.52, "rms_fermi_velocity_1e5_m_per_s": 6.51, "resistivity_times_mean_free_path_1e-16_ohm_m2": 16.6, "lowest_plasma_frequency_eV": 3.67, "highest_plasma_frequency_eV": 5.37, "resistivity_times_mean_free_path_along_best_axis_1e-16_ohm_m2": 12.6, "resistivity_times_mean_free_path_along_worst_axis_1e-16_ohm_m2": 22.5}, "structure": {"cell": {"a": 3.415, "b": 10.668, "c": 7.199}, "sites": [["Mg", "4c", 0, 0.0281, 0.25], ["Pd", "8f", 0, 0.3675, 0.0516], ["As", "4c", 0, 0.7519, 0.25]], "relaxed_in": "r²SCAN", "starting_structure": "a calculated one from the Alexandria database"}, "ground_state": {"method": "r²SCAN", "program": "dft", "energy_above_hull_meV_per_atom": 51, "magnetic_order": "none"}, "notes_on_the_results": {"notes": ["The plasma frequency is 5.37 eV along a, 4.36 along c and 3.67 along b, with a root mean square of 4.52. On their own k-mesh, these sums have 0.30 states per eV and atom at the Fermi level.", "The resistivity times λ is 12.6 × 10⁻¹⁶ Ω m² along a, 17.5 along c and 22.5 along b, with a harmonic mean of 16.6.", "The remaining notes are on the crystal's structure and ground state.", "Another structure of this formula, one from Alexandria in space group Pnma, lies 35 meV per atom below the crystal."]}, "run_times": {"this_property": ["r²SCAN single point with band energies (8 atoms, 400 k-points, bands at 120 k-points): 13 s on 4 vCPUs (AMD EPYC).", "r²SCAN single point with band energies, 4 runs (8 atoms, 400 k-points): from 10 s (bands at 320 k-points) to 13 s (bands at 700 k-points) on 16 vCPUs, summing to 47 s.", "BoltzTraP2, band interpolation and Boltzmann transport, 3 runs (8 atoms, 5 bands): from 8 s (120 irreducible k-points) to 8 s (700 irreducible k-points) on 4 vCPUs (Intel Xeon), summing to 24 s.", "Together these used 15 vCPU-minutes."]}}